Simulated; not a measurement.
{"material": "amorphous Hf₀.₆Sc₀.₄O₁.₈ on Ge", "family": "amorphous insulators on silicon, germanium and other cubic channels", "design": {"channel": "Ge", "host": "Hf", "guest": "Sc", "share": 0.4, "nitrogen": 0}, "what": "one cell of amorphous Hf₀.₆Sc₀.₄O₁.₈", "formula": "Hf21Sc14O63", "method": "Quenched from the melt with the learned potential PET-MAD, which also gave the vibrations, and relaxed with its cell in r²SCAN (our DFT code). The gap with vibrations is from one snapshot, so its difference from the gap at rest is noisy. A gap is at Γ. It passes over one filled level for every 20 anions, and up to as many empty ones that are spread over fewer than ten atoms. The optical permittivity is from r²SCAN in VASP.", "check_against_measurements": {"summary": "This method failed its check, against internal photoemission from one group on 12 channels and photoemission from seven groups on silicon. Between channels, a change in the insulator's conduction edge over the channel's valence edge was 0.68 eV off (root mean square), where 0.5 was allowed and predicting no change gives 0.70. A change of insulator was 0.69 eV off for electrons, against 0.64, and 0.87 for holes, against 0.92. Without silica, both were about twice as far off as predicting no change. Against internal photoemission, the conduction edges of insulators other than silica lay 0.5 eV too low on silicon, on average, and 0.5 eV too high on germanium. Barriers for holes were 0.7 eV too high on average, and Al₂O₃'s and HfO₂'s on silicon 0.9 to 2.3 eV too high. Nine of the alloy channels weren't compared, SiGe among them. The channel's gap, which the barrier for electrons subtracts, is unchecked, as are the density, the permittivity and the bonds.", "properties": {}}, "caveats": ["By our own rule, a cell is partly crystallised if its cations' strongest Bragg peak is over half a perfect crystal's. Glassy ones have 0.15 to 0.4 of it, and some lie between.", "The hybrid's gaps of these glasses can miss those of real films by about 2 eV either way. Silica's is 9.9 eV against a measured 8.9 (Afanas'ev and Stesmans, 2000)."], "quench_ps": 13.8, "partly_crystallised": false, "density_g_cm3": 6.72, "optical_permittivity_zz": 3.968, "gap_ev": {"r2scan": 4.154, "hse06": 5.29, "dielectric_dependent_pbe0": 6.071, "dielectric_dependent_pbe0_with_vibrations": 5.934}, "cations": {"Hf": {"anions_around": 6.0, "median_bond_angstrom": 2.08}, "Sc": {"anions_around": 5.857, "median_bond_angstrom": 2.107}}, "largest_force_left_ev_angstrom": 0.051, "structure_from_learned_potential": {"lattice_angstrom": [[11.066, 0.0, 0.0], [0.0, 11.066, 0.0], [0.0, 0.0, 11.066]], "sites_fractional": [["O", 0.1188, 0.6738, 0.8584], ["O", 0.0705, 0.9866, 0.1125], ["O", 0.2339, 0.7872, 0.0363], ["O", 0.4917, 0.9497, 0.6868], ["Hf", 0.3851, 0.3743, 0.3475], ["Sc", 0.5991, 0.3314, 0.7978], ["O", 0.796, 0.8309, 0.1787], ["Hf", 0.411, 0.0407, 0.3083], ["Hf", 0.7917, 0.4119, 0.2035], ["O", 0.4128, 0.9542, 0.932], ["O", 0.97, 0.2089, 0.8405], ["Hf", 0.9566, 0.3943, 0.7487], ["O", 0.0261, 0.1776, 0.3744], ["O", 0.9634, 0.4992, 0.299], ["O", 0.9627, 0.9488, 0.8859], ["Hf", 0.088, 0.0727, 0.7678], ["O", 0.1895, 0.1931, 0.6688], ["O", 0.7149, 0.6895, 0.768], ["Hf", 0.2731, 0.6468, 0.149], ["Sc", 0.7608, 0.6959, 0.5868], ["O", 0.209, 0.679, 0.3043], ["O", 0.4452, 0.7207, 0.8455], ["Sc", 0.7394, 0.5882, 0.9303], ["O", 0.369, 0.4878, 0.1916], ["Sc", 0.8135, 0.1559, 0.6998], ["Hf", 0.7348, 0.0011, 0.2131], ["Sc", 0.578, 0.0443, 0.8494], ["O", 0.1563, 0.1151, 0.9384], ["Hf", 0.0843, 0.3865, 0.2032], ["O", 0.979, 0.5609, 0.6762], ["O", 0.5828, 0.706, 0.5598], ["O", 0.7556, 0.1559, 0.5298], ["O", 0.2931, 0.0052, 0.1777], ["Hf", 0.8655, 0.674, 0.2543], ["Hf", 0.9362, 0.8775, 0.0554], ["Sc", 0.9303, 0.9228, 0.4943], ["Sc", 0.5433, 0.5726, 0.1951], ["O", 0.1452, 0.4225, 0.7742], ["Hf", 0.3619, 0.8595, 0.7689], ["O", 0.852, 0.0467, 0.083], ["O", 0.789, 0.3309, 0.7367], ["Sc", 0.4873, 0.855, 0.5247], ["Sc", 0.5181, 0.786, 0.0017], ["Hf", 0.2423, 0.9623, 0.0093], ["Hf", 0.7999, 0.8571, 0.8154], ["O", 0.3667, 0.8736, 0.3851], ["O", 0.4379, 0.7195, 0.1582], ["O", 0.4217, 0.2972, 0.8175], ["O", 0.7522, 0.0282, 0.7984], ["O", 0.6216, 0.398, 0.1411], ["O", 0.4976, 0.5162, 0.3778], ["O", 0.0946, 0.9155, 0.4097], ["O", 0.193, 0.3703, 0.3447], ["O", 0.557, 0.0308, 0.1808], ["O", 0.1376, 0.5142, 0.0867], ["Sc", 0.1349, 0.0628, 0.2748], ["Hf", 0.1618, 0.5977, 0.708], ["O", 0.9119, 0.4886, 0.8957], ["O", 0.9729, 0.0568, 0.6258], ["Sc", 0.5265, 0.5938, 0.728], ["O", 0.338, 0.5367, 0.7026], ["O", 0.5981, 0.1925, 0.9594], ["O", 0.7781, 0.359, 0.3767], ["O", 0.0166, 0.3579, 0.5569], ["O", 0.424, 0.2283, 0.2351], ["O", 0.2663, 0.1211, 0.3952], ["O", 0.2024, 0.9331, 0.8037], ["O", 0.0074, 0.7278, 0.1388], ["O", 0.794, 0.531, 0.5339], ["O", 0.6002, 0.4981, 0.8644], ["O", 0.7296, 0.191, 0.2253], ["O", 0.8915, 0.7306, 0.4263], ["O", 0.5401, 0.2935, 0.4335], ["O", 0.653, 0.8849, 0.9309], ["O", 0.8495, 0.5549, 0.1001], ["O", 0.1286, 0.6491, 0.5334], ["Hf", 0.3044, 0.3542, 0.7099], ["Hf", 0.2138, 0.7852, 0.4432], ["O", 0.8342, 0.0038, 0.3606], ["O", 0.3201, 0.7894, 0.6043], ["O", 0.3153, 0.3391, 0.5264], ["O", 0.7135, 0.5731, 0.2902], ["Hf", 0.1523, 0.2482, 0.4921], ["O", 0.6038, 0.1695, 0.7111], ["Hf", 0.9992, 0.1579, 0.027], ["Hf", 0.0112, 0.6094, 0.9867], ["Sc", 0.9727, 0.5331, 0.493], ["Hf", 0.5739, 0.2218, 0.1309], ["O", 0.8393, 0.8518, 0.6356], ["O", 0.8768, 0.7387, 0.9409], ["O", 0.1234, 0.2143, 0.1526], ["O", 0.5705, 0.4387, 0.6355], ["Hf", 0.6405, 0.4509, 0.4691], ["O", 0.9267, 0.3134, 0.12], ["O", 0.6281, 0.6542, 0.0511], ["Sc", 0.5794, 0.1541, 0.5387], ["Sc", 0.8456, 0.1933, 0.3862], ["O", 0.5469, 0.0094, 0.4353]]}, "structure_after_r2scan": {"lattice_angstrom": [[10.751, -0.148, 0.432], [-0.148, 11.07, 0.46], [0.432, 0.46, 11.22]], "sites_fractional": [["O", 0.1221, 0.6839, 0.8413], ["O", 0.0633, 0.9852, 0.1137], ["O", 0.2638, 0.7916, 0.0232], ["O", 0.4753, 0.956, 0.6369], ["Hf", 0.3751, 0.3573, 0.3527], ["Sc", 0.5904, 0.3289, 0.797], ["O", 0.7832, 0.8252, 0.1936], ["Hf", 0.4087, 0.0387, 0.3022], ["Hf", 0.7868, 0.4145, 0.2093], ["O", 0.4246, 0.9652, 0.9141], ["O", 0.9771, 0.2229, 0.8628], ["Hf", 0.9566, 0.4025, 0.7615], ["O", 0.0168, 0.1594, 0.3964], ["O", 0.9642, 0.4925, 0.2976], ["O", 0.9588, 0.9574, 0.8827], ["Hf", 0.0923, 0.088, 0.7889], ["O", 0.2102, 0.1975, 0.6814], ["O", 0.7237, 0.6935, 0.7711], ["Hf", 0.267, 0.655, 0.1532], ["Sc", 0.7936, 0.6817, 0.5939], ["O", 0.1862, 0.7111, 0.2921], ["O", 0.4538, 0.7366, 0.8313], ["Sc", 0.7369, 0.5822, 0.9291], ["O", 0.3541, 0.4904, 0.2028], ["Sc", 0.8183, 0.1761, 0.6777], ["Hf", 0.7176, 0.9915, 0.2323], ["Sc", 0.5968, 0.052, 0.8621], ["O", 0.1654, 0.1256, 0.9473], ["Hf", 0.0921, 0.3871, 0.2059], ["O", 0.9636, 0.5693, 0.6675], ["O", 0.6004, 0.7064, 0.5659], ["O", 0.7679, 0.1185, 0.5239], ["O", 0.2909, 0.0041, 0.1811], ["Hf", 0.8709, 0.6678, 0.2594], ["Hf", 0.9209, 0.8831, 0.0538], ["Sc", 0.9321, 0.981, 0.5061], ["Sc", 0.5369, 0.5722, 0.1985], ["O", 0.1493, 0.4286, 0.7544], ["Hf", 0.3527, 0.8647, 0.7584], ["O", 0.8419, 0.0499, 0.0869], ["O", 0.7869, 0.3326, 0.7445], ["Sc", 0.4988, 0.8416, 0.5063], ["Sc", 0.509, 0.7878, 0.9938], ["Hf", 0.2523, 0.9724, 0.0105], ["Hf", 0.8111, 0.8576, 0.8068], ["O", 0.3656, 0.8662, 0.3909], ["O", 0.4389, 0.7236, 0.1685], ["O", 0.4073, 0.292, 0.8283], ["O", 0.7626, 0.0268, 0.7682], ["O", 0.6244, 0.4025, 0.1358], ["O", 0.4878, 0.4986, 0.3795], ["O", 0.0874, 0.9203, 0.4203], ["O", 0.1773, 0.3547, 0.352], ["O", 0.5504, 0.0344, 0.1617], ["O", 0.1407, 0.5262, 0.0836], ["Sc", 0.1298, 0.0626, 0.2809], ["Hf", 0.1727, 0.6093, 0.6936], ["O", 0.9146, 0.4933, 0.9043], ["O", 0.0002, 0.093, 0.6308], ["Sc", 0.5315, 0.6018, 0.7306], ["O", 0.3479, 0.5532, 0.7075], ["O", 0.614, 0.2014, 0.9497], ["O", 0.7661, 0.347, 0.3835], ["O", 0.0017, 0.3448, 0.5752], ["O", 0.4299, 0.2272, 0.2346], ["O", 0.2663, 0.1185, 0.398], ["O", 0.2065, 0.9485, 0.8215], ["O", 0.0087, 0.7358, 0.1258], ["O", 0.7787, 0.5144, 0.5405], ["O", 0.6031, 0.4927, 0.8569], ["O", 0.7178, 0.1876, 0.2278], ["O", 0.9085, 0.6944, 0.4243], ["O", 0.5283, 0.2687, 0.4541], ["O", 0.6636, 0.8881, 0.9339], ["O", 0.8507, 0.5604, 0.1048], ["O", 0.1454, 0.6165, 0.5157], ["Hf", 0.3254, 0.3666, 0.6998], ["Hf", 0.1984, 0.7832, 0.4421], ["O", 0.8459, 0.002, 0.3464], ["O", 0.2819, 0.7816, 0.6202], ["O", 0.2984, 0.3464, 0.523], ["O", 0.7073, 0.5653, 0.2968], ["Hf", 0.1375, 0.2334, 0.5158], ["O", 0.6039, 0.1713, 0.7043], ["Hf", 0.0011, 0.1643, 0.0418], ["Hf", 0.0131, 0.6194, 0.9828], ["Sc", 0.9747, 0.5186, 0.4887], ["Hf", 0.5813, 0.2245, 0.1211], ["O", 0.8711, 0.8494, 0.6283], ["O", 0.8752, 0.7427, 0.9414], ["O", 0.1274, 0.2149, 0.1601], ["O", 0.5335, 0.4287, 0.6399], ["Hf", 0.6283, 0.439, 0.4746], ["O", 0.9283, 0.3105, 0.1443], ["O", 0.6124, 0.6479, 0.0379], ["Sc", 0.5756, 0.118, 0.5465], ["Sc", 0.8391, 0.1873, 0.3646], ["O", 0.5749, 0.9907, 0.3967]]}, "run_times": ["r²SCAN and HSE06 on the channel's crystal in our DFT code (8 atoms): 44 s on 16 vCPUs (Intel Xeon).", "melt, quench and vibrations of the glass with PET-MAD, 6 runs (98 atoms): 1,134 to 1,281 s each on 4 vCPUs (Intel Xeon).", "r²SCAN relaxation of the glass in our DFT code, 6 runs (98 atoms): 154 to 332 s each on 16 vCPUs (AMD EPYC, Intel Xeon).", "levels of the glass in our DFT code, once with HSE06 and twice with dielectric-dependent PBE0, 6 runs (98 atoms): 350 to 711 s each on 16 vCPUs (AMD EPYC, Intel Xeon).", "melt and quench of the insulator on the channel with PET-MAD, 10 runs (230 atoms): 973 to 1,618 s each on 16 vCPUs (AMD EPYC).", "r²SCAN relaxation of the stack in our DFT code, 10 runs (230 atoms): 414 to 896 s each on 16 vCPUs (AMD EPYC, Intel Xeon)."]}